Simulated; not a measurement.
{"formula": "TiCoIrSn", "space_group": "F-43m", "property": "magnetic ground state among collinear orders", "method": {"name": "r²SCAN", "program": "dft", "known_error": "On insulators without a U in our tests, it told rightly whether a magnet has a net moment or is an antiferromagnet in 124 of 135, missed measured ordered moments by 0.4 μB on average, and gave an order to 9 of 22 that really have none. Its competing phases and elements may have used any of our builds. Put on one zero, their energies agreed within 0.13 meV per atom in nine of ten, but about one magnetic run in fifty ended in another state."}, "notes": ["The moments are spins alone, and a site's is that within a sphere whose radius is about 0.4 of its atom's shortest bond.", "The values with spin–orbit coupling rest on a further run, with no atom moved and the spins started along c. All the others leave it out.", "r²SCAN puts the magnetic metals Cr, Fe and Co too low in energy beside many of their compounds, so one that has been made can seem unstable, most of all where that element is among its competing phases."], "caution": "Some of these results are doubtful; see the notes after them.", "values": {"magnetic_order": "ferromagnetic", "kind_of_order_is_decided_in_this_method": true, "net_moment_μB_per_formula_unit": 2.0, "magnetisation_T": 0.38, "site_moments_μB": {"Ti": 0.13, "Co": 1.71, "Ir": 0.21}, "with_spin_orbit": {"sizes_of_spin_moments_μB": {"Co": 1.71, "Ir": 0.21}, "net_spin_moment_μB_per_formula_unit": 1.99}, "without_it_on_the_same_k_points": {"sizes_of_spin_moments_μB": {"Co": 1.71, "Ir": 0.21}, "net_spin_moment_μB_per_formula_unit": 2.0}, "list_of_orders": [{"order": "parallel spins", "energy_meV_per_magnetic_atom": 0}, {"order": "spins opposed in 1/4 of the Co–Co pairs at 4.41 Å and half at 6.24 Å", "energy_meV_per_magnetic_atom": 17.5}, {"order": "spins opposed in half of the Co–Co pairs at 4.41 Å and all at 6.24 Å", "energy_meV_per_magnetic_atom": 30}, {"order": "spins opposed in 2/3 of the Co–Co pairs at 4.41 Å and 1/3 at 6.24 Å", "energy_meV_per_magnetic_atom": 31}]}, "structure": {"cell": {"a": 6.241}, "sites": [["Ti", "4a", 0, 0, 0], ["Co", "4c", 0.25, 0.25, 0.25], ["Ir", "4d", 0.75, 0.75, 0.75], ["Sn", "4b", 0.5, 0.5, 0.5]], "relaxed_in": "r²SCAN", "starting_structure": "a calculated one from the Alexandria database"}, "ground_state": {"method": "r²SCAN", "program": "dft", "energy_above_hull_meV_per_atom": 1}, "notes_on_the_results": {"notes": ["By their coarse meshes of k-points, the list's energies can be several meV off.", "The crystal's relaxation moved far from the starting structure.", "The crystal's relaxation began in space group I-4m2 with 4 atoms in the primitive cell, and ended within 0.03 Å of the higher symmetry of space group F-43m.", "This is the lowest state found from ten collinear starts. The list's distances and energies, per Co, are from rougher runs with fewer k-points, on the structure relaxed from parallel spins. With the two compared states relaxed and with the full k-points, the best other state of short period (spins opposed in half of the pairs at 4.41 Å and all at 6.24 Å) lies 30 meV per Co higher. An order that turns over less often, as with two layers up and two down, or unevenly, as with one spin in four, lies closer to parallel spins, at +17.4 meV per Co with the full k-points, but isn't counted as the best other state. The list leaves out further states, from +33 up.", "Calculated moments can open a gap as narrow as this crystal's in one that is really a metal, as r²SCAN's do in TaSe₂, though a real gap may also be wider."]}}